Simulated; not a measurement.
{"reaction": "[CrO₃(OH)]⁻ + Cl⁻ + H⁺ ⇌ [CrO₃Cl]⁻ + H₂O", "what": "Exchange of hydroxide, oxide or water for Cl⁻, and a proton, to give Cr(VI) with 1 × chloride, at a net charge of −1", "ligand": {"name": "chloride", "as_a_neutral_molecule": "HCl", "SMILES_without_its_movable_protons,_and_with_its_donors_numbered": "[Cl-:1]"}, "about": "An equilibrium in water at 25 °C and infinite dilution, of the sort that decides what wet etches, cleans and polishes dissolve and keep in solution. A complex here has one central atom, and is given in its lowest form found, with whatever number of bound waters that has. Ions and ligands are crossed to fill series, so many of these species would really precipitate, polymerise or react further, or form too slowly to be seen, and none of that is considered.", "series": ["Exchange of hydroxide, oxide or water for Cl⁻, and a proton, to give M(VI) with 1 × chloride, at a net charge of −1", "Exchange of hydroxide, oxide or water for L, with a charge of −1, and a proton, to give Cr(VI) with 1 × L, at a net charge of −1", "Exchange of hydroxide, oxide or water for Cl⁻, and a proton, to give Cr(VI) with n × chloride, at a net charge of −1", "Exchange of hydroxide, oxide or water for Cl⁻, and a proton, to give Cr(VI) with 1 × chloride, at a net charge of q"], "method": {"solvent": "There are two models of the water, both inside a continuum. The fuller one gives each solute 12 explicit outer waters, beyond any that are bound to its centre. The other has no outer waters. The continuum has no hydrogen bonds, and hydrates small or highly charged ions too weakly, so without outer waters a reaction that neutralises charge is often too favourable by many powers of ten.", "structures": "The learned potential OrbMol-v2, with a cheap continuum and corrections from DFT, searched the number of bound waters, the donors, the protons' places, the shape and the conformation. The lowest forms were then relaxed in B3LYP-D4 by PySCF, in C-PCM water with SMD's radii, with def2-SVP on H to F, def2-TZVP on heavier atoms (less the main groups' f functions), and diffuse functions on N, chalcogens and halogens. They were ranked by their free energy in ωB97M-V, the main method, less 8 kJ/mol for each bound water, which is our estimate of its gain from outer waters. The lowest was given outer waters, as were any close second and any likely form with one or two more bound waters, which may last only among outer ones. The lowest of those was then taken, by that method and the potential's vibrations, or by DFT's own where those were in doubt. It's used in every method. The model with no outer waters uses the form from which that cluster was begun, which needn't be its own lowest. Except under its clusters, a species is described below as it is with no outer waters.", "outer_waters": "The learned potential searched about 250 arrangements of the outer waters on that form, and B3LYP-D4 relaxed the whole of the likeliest cluster in which the solute keeps its protons and ligands. Its vibrations are from one-sided differences of DFT's forces, less the potential's estimate of their anharmonic error. A solute X has the chemical potential of X(H₂O)₁₂, less that of (H₂O)₁₂ at a twelfth of the liquid's concentration. One minimum so stands for the liquid's many arrangements. Bound waters may come off as it relaxes, which leaves more than 12 outer ones, and those further ones are subtracted at water's own chemical potential. The solute's conformation isn't searched again among the waters, so it may keep an inner hydrogen bond that they would really open. A free ligand, or an ion with only water's ligands, usually has the mean of two or three independent searches. Any CCSD(T) value with outer waters is ωB97M-V's, plus what CCSD(T) changes in the reaction without them, in which each proton is for this counted as H₃O⁺ less H₂O. There is none if a species has another form among the waters.", "free_energies": "All methods share the terms for nuclear motion: a rigid rotor with B3LYP-D4's unscaled harmonic vibrations, from differences of its forces, with Grimme's free-rotor entropy for modes under about 100 cm⁻¹. Small imaginary wavenumbers, which waters' nearly free turns often give, count as real. The terms include the spin's multiplicity and the symmetry number, which for a complex and its clusters is that of its donors on the nearest ideal polyhedron, halved if it's chiral and its ligand isn't. A linear complex has the whole molecule's, if that is larger. Other forms, conformers and orbital degeneracy aren't counted. Solutes are at 1 mol/L, and water is the pure liquid.", "stand_ins": "So it searched again, with a closed-shell element standing in for the centre, for the forms and outer waters of [CrO₃(OH)]⁻, and for the forms and outer waters of [CrO₃Cl]⁻. DFT relaxed both results with the real element, and the second was taken if it was clearly lower or a new form.", "energies": "Final energies are single points by PySCF, in the def2-TZVPD basis with density fitting, in SMD's continuum of water at 25 °C, with SMD18's radii for Br and I and at least 2 Å for each metal. Elements past Kr have def2's scalar-relativistic core potentials, and there is no other relativity, no spin–orbit coupling and no counterpoise correction. The second continuum is C-PCM, with 1.2 times the van der Waals radii (1.32 Å for H, and at least 2.4 Å for metals) and no surface tensions. The values in a vacuum are on the same structures. There most ions with two or more negative charges don't bind their last electrons, which only the basis holds in. CCSD(T) is a composite estimate of its basis limit in a vacuum, with ωB97M-V's solvation energy added: Hartree–Fock in quadruple zeta, MP2's correlation extrapolated from triple and quadruple zeta (both by PySCF), and Psi4's DLPNO-CCSD(T) less its local MP2 in triple zeta, with its normal cut-offs, but for a tight one on pairs and looser ones on triples. The bases are jun-cc-pV(n+d)Z for H, B to F and Al to Cl, cc-pwCVnZ for the d block, and aug-cc-pwCVnZ less its highest diffuse shell for the heavier p block, with core potentials from Cu on. The d block's outer cores and the heavier p block's d shells are correlated, and other cores are frozen. On 14 small reactions of ours, the local approximation was 0.014 eV (0.6% of their mean size) from canonical CCSD(T) on average, and at most 0.04 eV (3%), and bound every complex a little too weakly. The local approximation can err more for a metal's oxo ions than for other species. On seven such reactions it was within 0.04 eV of canonical CCSD(T) for four, and off by 1.0, 2.2 and 2.3 powers of ten for the rest, the last being for HMnO₄'s pKa with no outer waters, which it puts at −2.0 against the canonical −4.3 (about 50% off).", "water": "With outer waters, a water molecule's chemical potential is the step from (H₂O)₁₂ to (H₂O)₁₃, by the means of about 16 searches of each. Without them, it's that of one molecule in the continuum, at 55.34 mol/L.", "protons": "With outer waters, the proton's chemical potential is calculated, as the step from (H₂O)₁₂ to H⁺(H₂O)₁₂. Without them it isn't calculated: its hydration free energy is −1112.5 kJ/mol, which Tissandier and colleagues derived from measurements (as given by Kelly, Cramer and Truhlar, J. Phys. Chem. B 111, 408).", "properties": "Charges, spins and Wiberg's bond orders are of ωB97M-V's orbitals in SMD, in intrinsic atomic orbitals that are built on the free atoms' Hartree–Fock orbitals. The frontier levels are that calculation's too, where the lowest empty one is often a diffuse state, and the dipole is about the centre of mass.", "tests": "Of 464 species that were searched again with twice the starts, 13 came out over 14 kJ/mol lower with outer waters, which is 2.5 powers of ten in a constant, and 13 as much higher. The largest fall was 25 kJ/mol. Of 925 searches of outer waters on ions that had several, 1 ended over 25 kJ/mol above their middle one, or the lower of two. Such a stray is left out, but wouldn't be noticed in a complex with a ligand, which nearly always has only one. In 189 reactions with no outer waters, ωB97M-V/def2-QZVPPD was 2.9 kJ/mol from the main method on average (4.2% of their free energies' mean size). In 189 reactions with no outer waters, ωB97M-V by Psi4 was 0.9 kJ/mol from the main method on average (1.3% of their free energies' mean size).", "runs": "The runs below include those on rival forms, whose warnings needn't apply to the forms that are used."}, "doubts": ["Some of these results are doubtful; see the notes after them."], "results": [{"model": "with 12 outer waters", "equation": "[CrO₃(OH)]⁻ + Cl⁻ + H⁺ ⇌ [CrO₃Cl]⁻ + H₂O", "known_error": "We found too few measured constants of this sort to check it. As a rough guide, this is the check of our binding constants. Against 553 binding constants that were measured, or follow from measured constants, ωB97M-V's values with 12 outer waters were 2.5 powers of ten off on average (50% of their mean size), with a mean error of +1.8.", "scatter": "Independent searches of one solute's outer waters scatter by about 6 kJ/mol, which here is a standard deviation of about 1.3 in the value.", "log₁₀ K of exchange": {"ωB97M-V": -1.4, "PBE0-D3(BJ)": -3.5, "r²SCAN-D4": -5.1}}, {"model": "with no outer waters", "equation": "[CrO₃(OH)]⁻ + Cl⁻ + H⁺ ⇌ [CrO₃Cl]⁻ + H₂O", "known_error": "We found too few measured constants of this sort to check it. As a rough guide, this is the check of our binding constants. Against 553 binding constants that were measured, or follow from measured constants, ωB97M-V's values with no outer waters were 9.3 powers of ten off on average (185% of their mean size), with a mean error of +9.3.", "log₁₀ K of exchange": {"ωB97M-V": 6.8, "PBE0-D3(BJ)": 9.7, "r²SCAN-D4": 7.9, "LC-ωPBE-D3(BJ)": 10.1}, "in_another_continuum": {"ωB97M-V in C-PCM": 3.7}}], "free_energy's_parts_kJ_per_mol": {"ωB97M-V energy in a vacuum": -1477.8, "ωB97M-V SMD solvation": 282.1, "the protons' cited hydration": 1112.5, "B3LYP-D4 nuclear motion, with spin and symmetry": 44.2, "total with no outer waters": -39.0, "ωB97M-V change to the model with outer waters": 47.0, "total with 12 outer waters": 7.9}, "species": [{"species": "[CrO₃(OH)]⁻", "spin": "singlet", "coordination_number": 4, "shape": "tetrahedral", "bonds_to_the_centre": [{"donor": "O", "B3LYP-D4_lengths_Å": [1.602, 1.605, 1.606], "ωB97M-V_bond_orders": [1.57, 1.55, 1.55]}, {"donor": "OH", "B3LYP-D4_lengths_Å": [1.797], "ωB97M-V_bond_orders": [0.69]}], "ωB97M-V_charges_e": {"Cr": 1.43, "OH": -0.44, "O, on average": -0.67}, "most_positive_proton": {"on": "O", "ωB97M-V_charge_e": 0.409, "B3LYP-D4_bond_length_Å": 0.973}, "ωB97M-V_levels_eV": {"highest filled": -10.378, "lowest empty": -0.309}, "ωB97M-V_dipole_D": 3.33, "ωB97M-V_SMD_solvation_energy_kJ_per_mol": -266.2, "CCSD_T1_diagnostic": 0.0373, "B3LYP-D4_zero_point_energy_kJ_per_mol": 59.5, "symmetry_number": 3, "searched": {"relaxations by the learned potential": 528, "constitutions ranked by DFT": 10, "forms that DFT began to relax": 8}, "its_clusters_with_outer_waters": [{"hydrogen_bonds_given_to_the_outer_waters": 1, "hydrogen_bonds_taken_from_them": 5, "ωB97M-V_charge_on_them_e": -0.12, "B3LYP-D4_bonds_to_the_centre_Å": {"O": [1.605, 1.609, 1.614], "OH": [1.759]}, "ωB97M-V_chemical_potential_less_that_with_no_outer_waters_kJ_per_mol": 19.0}, {"hydrogen_bonds_given_to_the_outer_waters": 1, "hydrogen_bonds_taken_from_them": 6, "ωB97M-V_charge_on_them_e": -0.14, "B3LYP-D4_bonds_to_the_centre_Å": {"O": [1.603, 1.604, 1.626], "OH": [1.753]}, "ωB97M-V_chemical_potential_less_that_with_no_outer_waters_kJ_per_mol": 18.9}, {"hydrogen_bonds_given_to_the_outer_waters": 1, "hydrogen_bonds_taken_from_them": 7, "ωB97M-V_charge_on_them_e": -0.16, "B3LYP-D4_bonds_to_the_centre_Å": {"O": [1.608, 1.614, 1.617], "OH": [1.74]}, "ωB97M-V_chemical_potential_less_that_with_no_outer_waters_kJ_per_mol": 16.0}]}, {"species": "Cl⁻", "spin": "singlet", "ωB97M-V_most_negative_donor's_charge_e": -1.0, "ωB97M-V_levels_eV": {"highest filled": -8.9, "lowest empty": 2.17}, "ωB97M-V_dipole_D": 0.0, "ωB97M-V_SMD_solvation_energy_kJ_per_mol": -269.7, "CCSD_T1_diagnostic": 0.0066, "B3LYP-D4_zero_point_energy_kJ_per_mol": 0.0, "symmetry_number": 1, "its_clusters_with_outer_waters": [{"hydrogen_bonds_given_to_the_outer_waters": 0, "hydrogen_bonds_taken_from_them": 4, "ωB97M-V_charge_on_them_e": -0.25, "ωB97M-V_chemical_potential_less_that_with_no_outer_waters_kJ_per_mol": -32.2}, {"hydrogen_bonds_given_to_the_outer_waters": 0, "hydrogen_bonds_taken_from_them": 4, "ωB97M-V_charge_on_them_e": -0.27, "ωB97M-V_chemical_potential_less_that_with_no_outer_waters_kJ_per_mol": -30.5}, {"hydrogen_bonds_given_to_the_outer_waters": 0, "hydrogen_bonds_taken_from_them": 4, "ωB97M-V_charge_on_them_e": -0.26, "ωB97M-V_chemical_potential_less_that_with_no_outer_waters_kJ_per_mol": -31.9}]}, {"species": "[CrO₃Cl]⁻", "spin": "singlet", "coordination_number": 4, "shape": "tetrahedral", "bonds_to_the_centre": [{"donor": "Cl", "B3LYP-D4_lengths_Å": [2.203], "ωB97M-V_bond_orders": [0.63]}, {"donor": "O", "B3LYP-D4_lengths_Å": [1.596, 1.596, 1.597], "ωB97M-V_bond_orders": [1.6, 1.6, 1.6]}], "ωB97M-V_charges_e": {"Cr": 1.31, "Cl": -0.47, "O, on average": -0.61}, "ωB97M-V_levels_eV": {"highest filled": -10.679, "lowest empty": -0.595}, "ωB97M-V_dipole_D": 1.75, "ωB97M-V_SMD_solvation_energy_kJ_per_mol": -223.1, "CCSD_T1_diagnostic": 0.0357, "B3LYP-D4_zero_point_energy_kJ_per_mol": 29.0, "symmetry_number": 3, "searched": {"relaxations by the learned potential": 264, "constitutions ranked by DFT": 6, "forms that DFT began to relax": 11}, "B3LYP-D4_harmonic_wavenumbers_cm⁻¹": "207 208 299 376 376 430 982 983 986", "B3LYP-D4_atoms_Å": "Cr 0.000 0.000 0.000; Cl -1.045 1.899 0.392; O -0.329 -0.436 -1.500; O 1.563 0.257 0.197; O -0.543 -1.077 1.046", "its_clusters_with_outer_waters": [{"hydrogen_bonds_given_to_the_outer_waters": 0, "hydrogen_bonds_taken_from_them": 5, "ωB97M-V_charge_on_them_e": -0.19, "B3LYP-D4_bonds_to_the_centre_Å": {"Cl": [2.19], "O": [1.589, 1.601, 1.602]}, "ωB97M-V_chemical_potential_less_that_with_no_outer_waters_kJ_per_mol": 31.4}], "the_first_cluster's_B3LYP-D4_atoms_Å": "Cr 0.000 0.000 0.000; Cl 0.643 0.918 -1.882; O 0.744 0.756 1.200; O -1.575 0.176 0.121; O 0.404 -1.548 -0.037; O 0.530 4.207 5.443; H -0.189 3.610 5.103; H 1.141 3.625 5.918; O -0.843 0.018 4.444; H -1.036 -0.396 5.298; H -1.456 -0.420 3.801; O -0.904 -3.235 1.807; H -0.462 -2.811 1.043; H -1.210 -4.098 1.490; O -1.432 2.711 4.284; H -1.239 1.748 4.383; H -1.161 2.918 3.360; O 1.428 5.004 2.969; H 2.352 4.737 2.846; H 1.206 4.743 3.898; O 2.734 -4.642 2.239; H 3.539 -4.879 2.724; H 2.181 -4.135 2.887; O 2.493 -0.786 2.870; H 1.874 -0.161 2.448; H 2.849 -1.296 2.105; O 1.103 -3.038 3.765; H 0.346 -3.116 3.144; H 1.534 -2.186 3.518; O -2.511 -1.119 2.589; H -2.409 -0.549 1.806; H -2.035 -1.943 2.333; O 3.107 -2.379 0.652; H 2.216 -2.184 0.304; H 3.009 -3.234 1.133; O -0.367 3.302 1.762; H 0.331 3.910 2.112; H 0.084 2.446 1.614; O -1.220 3.841 -0.818; H -0.766 3.163 -1.341; H -0.912 3.679 0.105"}], "notes_on_the_results": {"doubts": ["[CrO₃(OH)]⁻: CCSD's T1 diagnostic is large, at 0.037, so CCSD(T) is less sure than usual.", "[CrO₃Cl]⁻: CCSD's T1 diagnostic is large, at 0.036, so CCSD(T) is less sure than usual."]}, "run_times": ["a search by a learned potential (OrbMol-v2, with a cheap continuum), with single points by B3LYP-D4 in C-PCM water in PySCF, 2 runs (3 to 9 atoms): 18 to 58 s each on 8 vCPUs (AMD EPYC).", "relaxation of the likeliest forms by B3LYP-D4 in C-PCM water, in PySCF, 6 runs (3 to 9 atoms): 17 to 117 s each on 4 vCPUs (AMD EPYC).", "a search by a learned potential (OrbMol-v2, with a cheap continuum), with single points and forces by B3LYP-D4 in C-PCM water in PySCF, 2 runs (8 to 9 atoms): 60 to 79 s each on 8 vCPUs (AMD EPYC).", "a search by a learned potential (OrbMol-v2, with a cheap continuum and a closed-shell stand-in for the centre), with single points by B3LYP-D4 in C-PCM water in PySCF (9 atoms): 41 s on 8 vCPUs (AMD EPYC).", "a search by a learned potential (OrbMol-v2, with a cheap continuum and a closed-shell stand-in for the centre), with single points and forces by B3LYP-D4 in C-PCM water in PySCF, 2 runs (8 to 9 atoms): 69 to 84 s each on 8 vCPUs (AMD EPYC, Intel Xeon).", "vibrations by B3LYP-D4 in C-PCM water, in PySCF, 3 runs (3 to 6 atoms): 5 to 57 s each on 4 vCPUs (AMD EPYC).", "def2-TZVPD single points in PySCF, in four functionals in SMD water, and in ωB97M-V also in C-PCM and a vacuum, 5 runs (1 to 6 atoms): 9 to 176 s each on 4 vCPUs (AMD EPYC).", "a search for forms with more bound waters by a learned potential (OrbMol-v2, with a cheap continuum), with single points by B3LYP-D4 in C-PCM water in PySCF, 2 runs (8 to 9 atoms): 20 to 21 s each on 8 vCPUs (AMD EPYC, Intel Xeon).", "a search of outer waters by a learned potential (OrbMol-v2, with a cheap continuum), 7 runs (37 to 42 atoms): 419 to 723 s each on 32 vCPUs (AMD EPYC).", "relaxation with outer waters by B3LYP-D4 in C-PCM water, in PySCF, 11 runs (37 to 42 atoms): 310 to 2,621 s each on 16 vCPUs (AMD EPYC, Intel Xeon).", "a search of outer waters by a learned potential (OrbMol-v2, with a cheap continuum), with a closed-shell stand-in for the centre, 4 runs (41 to 42 atoms): 469 to 903 s each on 32 vCPUs (AMD EPYC, Intel Xeon).", "vibrations with outer waters by B3LYP-D4 in C-PCM water, in PySCF, 7 runs (37 to 42 atoms): 642 to 2,198 s each on 32 vCPUs (AMD EPYC).", "def2-TZVPD single points in PySCF, in three functionals in SMD water, 4 runs (41 to 42 atoms): 854 to 1,431 s each on 16 vCPUs (AMD EPYC, Intel Xeon).", "single point by B3LYP-D4 in C-PCM water, in PySCF (1 atoms): 11 s on 4 vCPUs (AMD EPYC).", "def2-TZVPD single points in PySCF, in three functionals in SMD water, 3 runs (37 atoms): 535 to 639 s each on 8 vCPUs (AMD EPYC, Intel Xeon)."]}